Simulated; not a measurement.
{"formula": "La2CoF8", "space_group": "C2/m", "property": "refractive index and optical absorption", "method": {"name": "r²SCAN+U by independent particles, moved to HSE06's gap, without excitons, local fields, phonons or spin–orbit coupling", "program": "dft", "known_error": "We have no test on magnets, and in our tests on 54 other crystals with direct gaps over 1.2 eV, it missed the refractive index measured below the gap by 3% on average."}, "notes": ["In a magnet one shift for all transitions is crude, and those within an ion's own shell, which colour many such crystals, are missing. r²SCAN+U misplaces the f levels of La, so the transitions from or to them are unreliable.", "The onsets share the error of HSE06's gap. In our tests on 44 magnetic insulators of 3d metals, HSE06 missed the measured gap, mostly an edge of absorption, by 0.7 eV on average, and was usually too wide.", "Coordinates of k are in the reciprocal axes of the conventional cell.", "The remaining notes are on the crystal's structure and ground state.", "In our tests on five chlorides and bromides, the gap in r²SCAN with a U was up to 1.5 eV too narrow. We have tested no fluoride, whose gap may be several eV too narrow.", "r²SCAN+U can choose the wrong magnetic order, or give one to a crystal that really has none."], "caution": "The crystal's structure or ground state is in some doubt; see the notes after the results.", "structure": {"cell": {"a": 10.017, "b": 7.49, "c": 4.744, "beta": 109.25}, "sites": [["La", "4i", 0.3225, 0, 0.6277], ["Co", "2a", 0, 0, 0], ["F", "4i", 0.1275, 0, 0.767], ["F", "4i", 0.4173, 0, 0.1959], ["F", "8j", 0.1416, 0.187, 0.267]], "relaxed_in": "r²SCAN+U (U = 2.3 eV on Co)", "starting_structure": "a calculated one from the Alexandria database"}, "values": {"refractive_index_at_long_wavelengths": 1.54, "electronic_permittivity": 2.38, "refractive_index_at_589_nm": 1.55, "refractive_index_at_589_nm_by_polarisation": {"perpendicular to the ab plane": 1.54, "along b": 1.55, "along a": 1.58}, "birefringence_at_long_wavelengths": 0.039, "birefringence_at_589_nm": 0.041, "abbe_number": 75, "onset_of_direct_absorption_at_1_per_μm_eV": 5.99, "onset_above_band_gap_eV": 0.96, "onset_of_direct_absorption_at_10_per_μm_eV": 8.61, "direct_absorption_at_589_nm_per_μm": 0, "efficiency_of_an_ideal_solar_cell_0.5_μm_thick_by_direct_absorption_percent": 0.0}, "ground_state": {"method": "r²SCAN+U", "program": "dft", "energy_above_hull_meV_per_atom": 78, "magnetic_order": "ferromagnetic", "kind_of_order_is_decided_in_this_method": false}, "notes_on_the_results": {"notes": ["Every transition is moved up by 1.18 eV, which makes the least direct gap 5.08 eV, as in HSE06. The band gap in HSE06 is 5.02 eV, and without phonons nothing is absorbed between the two.", "The transition across r²SCAN+U's least direct gap, at the zone-boundary point k = (0, 0, 0.5), is forbidden or nearly so: its Kane energy 2|p|²/m is under 0.01 eV. No transition at that point up to 3.0 eV higher has a mean Kane energy of 1 eV.", "Direct absorption that is under 1 per μm, but can still matter in a thick piece, begins at the least direct gap of 5.08 eV.", "Some polarisation reaches 1 per μm at 5.94 eV, and at 6.10 eV all of them do, a spread of 0.15 eV. The first polarisation lies at 4° from a and the last at 41° from c, 72° apart.", "Up to 12 eV, the mean ε₂, smoothed by 0.1 eV, has a peak of 0.12 at 6.1 eV.", "The remaining notes are on the crystal's structure and ground state.", "The magnetic order is undecided, since the lowest states are too close to rank with confidence.", "The gap depends on the order: in r²SCAN+U and on the same k-points, another state, with opposed spins and no net moment, has a gap that is 0.05 eV wider."]}, "run_times": {"this_property": ["HSE06 single point with band energies (11 atoms, 36 k-points, bands at 6 k-points, spin-polarised): 28 s on 16 vCPUs (AMD EPYC).", "r²SCAN+U single point with independent-particle optics, 2 runs (11 atoms, 224 k-points, spin-polarised): 34 s (1 k-point for the optics, 50 empty bands) and 4.1 min (65 empty bands, k·p interpolation between the k-points) on 16 vCPUs (AMD EPYC).", "Together these used 82 vCPU-minutes."]}}